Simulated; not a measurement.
{"formula": "K3Sc2NpS6", "space_group": "C2/m", "property": "magnetic ground state among collinear orders", "method": {"name": "r²SCAN", "program": "dft", "known_error": "On compounds of Ce, Yb and the actinides in our tests, it told rightly whether a magnet has a net moment or is an antiferromagnet in 29 of 41, and gave moments to 30 of 43 that have no magnetic order."}, "notes": ["The moments are spins alone, and a site's is that within a sphere whose radius is about 0.4 of its atom's shortest bond.", "The values with spin–orbit coupling rest on a further run, with no atom moved and the spins started along c. All the others leave it out. A small change in an actinide's spin doesn't show that the coupling matters little.", "A partly filled 5f shell has several states in r²SCAN, and a calculation can end in one that is up to 0.1 eV per atom above the lowest, with another gap and another ranking of the magnetic orders.", "The moments on neptunium are the spins alone, without the orbital moment, which opposes the spin and is usually as large or larger. The real moments on neptunium, and their order, may be quite different, or they may vanish.", "The fillings of the 5f orbitals in these states weren't compared, so some of the difference between them may not be a coupling of the spins.", "r²SCAN puts the filled 5f levels of neptunium too high and the empty ones too low, so the real gap may be much wider than r²SCAN's."], "caution": "Some of these results are doubtful; see the notes after them.", "structure": {"cell": {"a": 6.838, "b": 11.819, "c": 7.636, "beta": 107.28}, "sites": [["K", "2a", 0, 0, 0], ["K", "4g", 0, 0.3358, 0], ["Sc", "4h", 0, 0.1662, 0.5], ["Np", "2d", 0, 0.5, 0.5], ["S", "4i", 0.214, 0, 0.6966], ["S", "8j", 0.2426, 0.3244, 0.6972]], "relaxed_in": "r²SCAN", "starting_structure": "a calculated one from the Alexandria database"}, "values": {"magnetic_order": "antiferromagnetic", "kind_of_order_is_decided_in_this_method": true, "net_moment_μB_per_formula_unit": 0.0, "site_moments_μB": {"Np": [3.61, -3.61]}, "with_spin_orbit": {"sizes_of_spin_moments_μB": {"Np": 3.43}}, "without_it_on_the_same_k_points": {"sizes_of_spin_moments_μB": {"Np": 3.61}}, "list_of_orders": [{"order": "the ground state's order (spins opposed in none of the Np–Np pairs at 6.82 Å, all at 6.84 Å and none at 7.63 Å)", "energy_meV_per_magnetic_atom": -168}, {"order": "spins opposed in none of the Np–Np pairs at 6.82 Å, all at 6.84 Å and all at 7.63 Å", "energy_meV_per_magnetic_atom": -167}, {"order": "spins opposed in all of the Np–Np pairs at 6.82 Å, half at 6.84 Å and none at 7.63 Å", "energy_meV_per_magnetic_atom": -162}, {"order": "spins opposed in all of the Np–Np pairs at 6.82 Å, half at 6.84 Å and all at 7.63 Å", "energy_meV_per_magnetic_atom": -162}, {"order": "parallel spins", "energy_meV_per_magnetic_atom": 0}]}, "ground_state": {"method": "r²SCAN", "program": "dft", "energy_above_hull_meV_per_atom": 15}, "notes_on_the_results": {"notes": ["By their coarse meshes of k-points, the list's energies can be several meV off.", "Spins are opposed in 2/3 of the Np–Np pairs at 6.83 Å and in none at 7.64 Å. The spins form alternating (010) layers, 5.9 Å apart. With its spins parallel, the net moment is 4.00 μB per formula unit, which counts the spin outside the spheres too.", "This is the lowest state found from six collinear starts. The list's distances and energies, per Np, are from rougher runs with fewer k-points, on the structure relaxed from parallel spins. With the two compared states relaxed and with the full k-points, this state lies 163 meV per Np below parallel spins. The list leaves out further states, from +0.1 up."]}}